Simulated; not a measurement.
{"formula": "Zr2Mo3Mn", "space_group": "R-3m", "property": "magnetic ground state among collinear orders", "method": {"name": "r²SCAN", "program": "dft", "known_error": "On metals of V to Ni other than oxides and halides in our tests, it told rightly whether a magnet has a net moment or is an antiferromagnet in 82 of 96, made strong magnets' net moments 14% too large on average, and gave moments to 13 of 22 that have no magnetic order. Its competing phases and elements may have used any of our builds. Put on one zero, their energies agreed within 0.13 meV per atom in nine of ten, but about one magnetic run in fifty ended in another state."}, "notes": ["The moments are spins alone, and a site's is that within a sphere whose radius is about 0.4 of its atom's shortest bond.", "Plain r²SCAN's moments in the antiferromagnetic metals that we tested were about right where the measured ones are large, but 1 to 2 μB too high where those are about 2 μB or less. Plain r²SCAN also gives moments, small or large, to many metals that have no magnetic order."], "caution": "Some of these results are doubtful; see the notes after them.", "structure": {"cell": {"a": 5.256, "c": 13.33}, "sites": [["Zr", "6c", 0, 0, 0.375], ["Mo", "9d", 0.5, 0, 0.5], ["Mn", "3a", 0, 0, 0]], "relaxed_in": "r²SCAN", "starting_structure": "a calculated one from the Alexandria database"}, "values": {"magnetic_order": "antiferromagnetic", "kind_of_order_is_decided_in_this_method": true, "net_moment_μB_per_formula_unit": 0.0, "site_moments_μB": {"Zr": [0.2, -0.2], "Mn": [3.08, -3.08]}, "list_of_orders": [{"order": "the ground state's order (spins opposed in none of the Mn–Mn pairs at 5.23 Å and all at 5.41 Å)", "energy_meV_per_magnetic_atom": -29}, {"order": "parallel spins", "energy_meV_per_magnetic_atom": 0}, {"order": "spins opposed in 2/3 of the Mn–Mn pairs at 5.23 Å and 2/3 at 5.41 Å", "energy_meV_per_magnetic_atom": 5.0}, {"order": "spins opposed in 2/3 of the Mn–Mn pairs at 5.23 Å and 1/3 at 5.41 Å", "energy_meV_per_magnetic_atom": 54}]}, "ground_state": {"method": "r²SCAN", "program": "dft", "energy_above_hull_meV_per_atom": 25}, "notes_on_the_results": {"notes": ["By their coarse meshes of k-points, the list's energies can be several meV off.", "Spins are parallel out to 5.26 Å, and opposed in all of the Mn–Mn pairs at 5.38 Å and in all at 7.52 Å. The spins form alternating (001) layers, 4.4 Å apart.", "This is the lowest state found from four collinear starts. The list's distances and energies, per Mn, are from rougher runs with fewer k-points, on the structure relaxed from parallel spins. With the two compared states relaxed and with the full k-points, this state lies 32 meV per Mn below parallel spins."]}}